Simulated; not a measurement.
{"property": "charge levels of a point defect", "host": "quartz-type GeO₂", "formula": "GeO2", "space_group": "P3_121", "defect": "S on a site of O", "symbol": "S_O", "method": "The defects' values and the gaps are calculated by DFT, and not measured. The main ones are the hybrid HSE06's, with PBE0's and r²SCAN's beside them where those were obtained. The program is the DFT code, a plane-wave PAW code, at 420 eV, with one mean-value k-point in each supercell. In every functional the cell is held at r²SCAN's lattice, and the host's sites and the distances between them are r²SCAN's. At each charge r²SCAN relaxed many starts in the small cell (sites, bonds made or broken, spins and random moves), and the best of those in the main cell. HSE06 then relaxed the best few at the charges that might be stable, with further starts where a carrier might settle on one atom. PBE0, whose gap is wider, relaxed HSE06's lowest states again. Charged cells have Kumagai and Oba's correction (Phys. Rev. B 89, 195205), by our own code, with the static permittivity. Band edges are the perfect crystal's in the same functional, a hybrid's from a coarse mesh plus r²SCAN's change to a fine one, and they aren't shifted to the measured gap. As a check of the size, r²SCAN's lowest structures were relaxed again in the large cell. There is no spin–orbit coupling, dispersion term or vibrational energy. Each run's spin is collinear and fixed. Open shells with no net spin were tried only on dangling bonds in a covalent crystal, or where some moments had turned over by themselves. Holes on separate anions were mostly tried only with parallel spins, so their net spin is undecided.", "known_error": "Against 60 measured levels of pairs, most of them in Si and none a deep one in an oxide, this method's HSE06 missed by 0.09 eV on average and by at most 0.42, so close levels or spins may be in the wrong order, and 14 of the 60 came out metastable or at or beyond a band's edge. Against 18 measured binding energies HSE06 missed by 0.21 eV on average and by at most 0.74, nearly always binding too strongly. Other functionals' values weren't checked against measurements. Levels in wide-gap oxides and nitrides are probably less sure, since they move with the share of exact exchange. The large cell moved about 95% of r²SCAN's levels and bindings by 0.09 eV or less, though it tends to move a layered host's further. Searching 61 defects again, with three times the random moves, found a lower state in HSE06 for 5 of them, by 0.2 to 0.5 eV, and at 7 of 183 stable charges.", "definitions": "Each charge has the lowest sites, shape and spin that were found for it, so a level may join states on unlike sites. Levels are thermodynamic. Stable charges, structures and unlabelled values are HSE06's. A level at or just beyond an edge is of a localised state, and may lie inside the real gap, above all where HSE06's is too narrow. Another functional's values are for the same charges, from its own valence band, and may lie outside its own gap. They're left out where no such state was obtained in it, or its lowest isn't counted. A state isn't counted if a carrier has over 30% of its weight spread on the far half of the atoms, so shallow, hydrogen-like levels are missing, and such a donor or acceptor shows as charged across the gap. Nor is one in which the host breaks down at an extreme charge, by joining its anions with more holes than the parts bring or by further atoms leaving their sites, though most that have a milder charge's shape do count, as do most pairs with v_O at +2. Such states weren't searched in full. A state's energy is its cell's less the perfect cell's, with its electrons exchanged at the valence band's top and no reservoir for its atoms. Its nearest atoms are in Å from its middle. An atom's moment is the spin in its share of the cell, which can be a neighbour's dangling bond's. A small v is a vacancy.", "notes_with_values_in_HSE06_unless_they_name_another_method": ["Some of these results are doubtful; see the notes after them."], "band_gap_eV": {"HSE06": 5.47, "PBE0": 6.21, "r2SCAN": 4.22}, "stable_charges_in_HSE06": [2, 1, 0], "charge_transition_levels": [{"transition": "(+2/+1)", "above_valence_band_eV": {"HSE06": 1.25, "PBE0": 1.64, "r2SCAN": 0.24, "r2SCAN_in_the_large_cell": 0.29}, "below_conduction_band_in_HSE06_eV": 4.21}, {"transition": "(+1/0)", "above_valence_band_eV": {"HSE06": 1.55, "PBE0": 1.94, "r2SCAN": 0.8, "r2SCAN_in_the_large_cell": 0.79}, "below_conduction_band_in_HSE06_eV": 3.91}], "states": [{"method": "HSE06", "charge": 2, "stable_for_fermi_levels_eV": [0.0, 1.25], "net_spin_μB": 0, "structure": "One Ge lies between the sites, with 3 O at 1.71 to 1.89 Å and 1 S at 2.29 Å. One S lies between the sites, with 1 O at 1.60 Å and 2 Ge at 2.29 to 2.36 Å. A 2-fold site of O is empty, 1.91 Å from the Ge and 1.21 Å from the S. A 4-fold site of Ge is empty, 1.36 Å from the Ge and 1.38 Å from the S. The two empty sites are 1.74 Å apart. Those two atoms are 2.29 Å apart.", "energy_eV": {"HSE06": -337.841}, "of_which_Kumagai_Oba_correction_eV": 1.228, "nearest_atoms": ["Ge -0.07 0.13 1.26", "S -0.10 0.13 -1.03", "O -1.32 -0.90 -1.21", "O -1.19 1.41 1.21", "O -0.74 -1.37 1.74", "O 1.43 0.37 2.38", "Ge 1.81 -0.82 -2.04"], "next_state_found": {"method": "HSE06", "higher_by_eV": {"HSE06": 0.12}, "net_spin_μB": 0, "structure": "One O lies between the sites, with 1 S at 1.68 Å and 2 Ge at 1.96 to 2.07 Å. One S lies 0.79 Å from a 2-fold site of O, with 1 O at 1.68 Å and 2 Ge at 2.32 to 2.43 Å. A 2-fold site of O is empty, 1.16 Å from the O and 2.65 Å from the S. Those two atoms are 1.68 Å apart."}}, {"method": "HSE06", "charge": 1, "stable_for_fermi_levels_eV": [1.25, 1.55], "net_spin_μB": 1, "structure": "One S lies 0.54 Å from a 2-fold site of O, with 2 Ge at 2.26 to 2.28 Å and 1 O at 2.92 Å. Its largest moments, in μB, are 0.83 on S.", "energy_eV": {"HSE06": -336.586}, "of_which_Kumagai_Oba_correction_eV": 0.358, "nearest_atoms": ["S 0.00 0.00 0.00", "Ge 1.71 1.34 -0.60", "Ge 0.62 -1.51 1.59"], "next_state_found": {"method": "HSE06", "higher_by_eV": {"HSE06": 1.77}, "net_spin_μB": 1, "structure": "One Ge lies between the sites, with 2 O at 1.76 Å and 1 S at 2.35 Å. One S lies between the sites, with 1 O at 1.61 Å and 2 Ge at 2.31 to 2.35 Å. A 2-fold site of O is empty, 1.62 Å from the Ge and 1.63 Å from the S. A 4-fold site of Ge is empty, 1.22 Å from the Ge and 1.53 Å from the S. The two empty sites are 1.74 Å apart. Those two atoms are 2.35 Å apart. Its largest moments, in μB, are 0.43 on Ge, 0.20 on S and 0.10 on O."}}, {"method": "HSE06", "charge": 0, "stable_for_fermi_levels_eV": [1.55, 5.47], "net_spin_μB": 0, "structure": "One S lies 0.56 Å from a 2-fold site of O, with 2 Ge at 2.15 to 2.16 Å.", "energy_eV": {"HSE06": -335.032}, "of_which_Kumagai_Oba_correction_eV": 0, "nearest_atoms": ["S 0.00 0.00 0.00", "Ge -1.93 0.79 -0.53", "Ge 0.89 1.23 1.54"]}], "search": {"charges_tried": [-2, -1, 0, 1, 2, 3, 4], "r2SCAN_relaxations_in_the_small_cell": 299, "r2SCAN_relaxations_in_the_main_cell": 22, "HSE06_relaxations": 14}, "host_crystal": {"lattice": "relaxed in r²SCAN", "primitive_cell_Å": ["4.9865 0.0000 0.0000", "-2.4932 4.3184 0.0000", "0.0000 0.0000 5.6772"], "atoms_Å": ["Ge 2.2495 0.0000 1.8924", "Ge -1.1247 1.9481 3.7848", "Ge 1.3685 2.3703 0.0000", "O -1.2737 3.0090 2.4028", "O 0.5242 1.7109 4.2952", "O 0.7495 3.9169 0.5104", "O 3.2427 0.4015 3.2744", "O 1.2196 1.3094 1.3820", "O 3.0174 2.6075 5.1668"], "static_permittivity_in_r2SCAN_xx_yy_zz": [5.9, 5.9, 6.0], "supercells": {"small": {"atoms": 72, "nearest_image_Å": 10.3}, "main": {"atoms": 126, "nearest_image_Å": 12.4, "matrix": [[0, 1, -2], [2, -1, 0], [-3, -2, 0]], "k_point": [0.23, 0.353, -0.208]}, "large": {"atoms": 270, "nearest_image_Å": 16}}}, "notes_on_the_results": {"notes_with_values_in_HSE06_unless_they_name_another_method": ["S_O(+2) has more of the host's atoms off their sites than at 0, so its further carriers may be held by the rearranged host as much as by the defect.", "S_O(+2) has a state in which atoms of the host have joined or left their sites, which isn't counted, whether the host or a guest holds the further holes. It would lie under the less positive charges for a Fermi level below 1.66 eV. The state that is given lies 0.51 eV above it.", "S_O(+3) has a state in which atoms of the host have joined or left their sites, which isn't counted, whether the host or a guest holds the further holes. It would lie under the less positive charges for a Fermi level below 1.49 eV.", "S_O(+4) has a state in which atoms of the host have joined or left their sites, which isn't counted, whether the host or a guest holds the further holes. It would lie under the less positive charges for a Fermi level below 1.68 eV.", "In HSE06 the host traps a hole by itself, 0.03 eV from the band's edge, so a further one that a defect holds no more than 0.05 eV deeper isn't counted."]}, "run_times": ["search of many r²SCAN relaxations, four at a time, in the small cell, 7 runs (72 atoms): 541 to 1,366 s each on 16 vCPUs (AMD EPYC, Intel Xeon).", "r²SCAN relaxation, in the main cell, 23 runs: 32 to 255 s each on 8 vCPUs (AMD EPYC, Intel Xeon).", "HSE06 band edges, in the primitive cell (9 atoms): 16 s on 32 vCPUs (AMD EPYC).", "r²SCAN band edges, in the primitive cell, 2 runs (9 atoms): 5 to 15 s each on 32 vCPUs (AMD EPYC).", "HSE06 relaxation, in the main cell, 15 runs: 5 to 21 s each on one H100.", "r²SCAN relaxation, in the large cell, 4 runs: 4 to 9 s each on one H100.", "PBE0 relaxation, in the main cell, 4 runs: 5 to 8 s each on one H100.", "PBE0 band edges, in the primitive cell (9 atoms): 15 s on 32 vCPUs (AMD EPYC)."]}